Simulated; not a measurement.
{"formula": "CuNiTe2", "space_group": "P-4m2", "property": "Bader charges", "method": {"name": "r²SCAN+rVV10, with Bader's analysis of the density", "program": "our DFT code", "known_error": "In our tests on over 100 crystals, our DFT code's and VASP's mean charges of an element differed by 0.01 e in the median, and by about 0.3 e at most, in perchlorates, where our DFT code's match a calculation with all the electrons."}, "notes": ["A Bader charge is not an oxidation state: in a salt it's usually smaller, and in an alloy it also counts how the atoms share the space.", "Our own script averages the atoms' charges, and gives any maximum of the density on a bond between two like atoms of a non-metal or metalloid to those atoms.", "Electrons between the atoms, as in an electride, count as an atom's unless the density has a maximum there.", "The values leave out spin–orbit coupling."], "values": {"mean_charges_e": {"Cu": 0.15, "Ni": 0.08, "Te": -0.12}, "mean_basin_volumes_Å3": {"Cu": 13.0, "Ni": 13.4, "Te": 29.7}}, "structure": {"cell": {"a": 3.773, "c": 6.035}, "sites": [["Cu", "1a", 0, 0, 0], ["Ni", "1b", 0.5, 0.5, 0], ["Te", "2g", 0, 0.5, 0.2818]], "relaxed_in": "r²SCAN+rVV10", "starting_structure": "a calculated one from the Alexandria database"}, "ground_state": {"method": "r²SCAN+rVV10", "program": "our DFT code", "energy_above_hull_meV_per_atom": 96, "magnetic_order": "none"}, "run_times": {"this_property": ["Our DFT code, r²SCAN+rVV10 single point with Bader charges (4 atoms, 2,592 k-points): 43 s on 4 vCPUs (AMD EPYC)."]}}